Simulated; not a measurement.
{"formula": "RbSnBrF2", "space_group": "P2_1/m", "property": "band gap", "method": {"name": "HSE06, without phonons or spin–orbit coupling, but for the values that name the coupling", "program": "dft", "known_error": "In our tests on 31 oxides and halides of Zn, Cd, Ga, In, Ge, Sn or Sb, HSE06's gap was nearly always narrower than the measured one, by 0.55 eV on average."}, "notes": ["HSE06's band edges were sought on its k-mesh, at points where the ground state's bands lie at or near their edges, and where its own levels pointed to a narrower gap. So a place that symmetry doesn't fix is usually taken from those bands, and is only rough.", "The change that spin–orbit coupling makes to the gap is from HSE06 made self-consistent with it.", "Coordinates of k are in the reciprocal axes of the conventional cell."], "structure": {"cell": {"a": 5.849, "b": 6.294, "c": 7.57, "beta": 110.88}, "sites": [["Rb", "2e", 0.1605, 0.25, 0.3675], ["Sn", "2e", 0.3179, 0.25, 0.909], ["Br", "2e", 0.7914, 0.25, 0.8394], ["F", "4f", 0.2303, 0.0278, 0.7028]], "relaxed_in": "r²SCAN+rVV10", "starting_structure": "a calculated one, made by putting other elements into a structure from the Materials Project or the Crystallography Open Database and relaxing it with the learned potential PET-OMat"}, "values": {"band_gap_eV": 3.93, "gap_type": "indirect, but nearly direct", "valence_top_at": "near k = (0.5, 0.41, −0.03)", "conduction_bottom_at": "near k = (0.5, 0.2, −0.5)", "least_direct_gap_eV": 3.96, "least_direct_gap_at": "near k = (0.5, 0.27, −0.06)", "band_gap_with_spin_orbit_eV": 3.86, "gap_type_with_spin_orbit": "indirect", "least_direct_gap_with_spin_orbit_eV": 3.91}, "ground_state": {"method": "r²SCAN+rVV10", "program": "dft", "energy_above_hull_meV_per_atom": 47, "band_gap_eV": 3.46, "band_gap_with_spin_orbit_eV": 3.39, "magnetic_order": "none"}, "run_times": {"this_property": ["HSE06 single point with band energies, 2 runs (10 atoms): 15 s (24 k-points, bands at 5 k-points) and 15 s (20 k-points, bands at 3 k-points) on 16 vCPUs (Intel Xeon).", "HSE06+SOC single point with band energies (10 atoms, 20 k-points, bands at 3 k-points): 73 s on 16 vCPUs (Intel Xeon).", "Together these used 27 vCPU-minutes."]}}